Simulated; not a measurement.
{"material": "HfO2 with Nd on 6.25% of the cation sites and compensating vacancies on 1.56% of the O sites, as a (001) film at +2% biaxial strain", "series": ["HfO2 with 2 X on cation sites and 1 anion vacancy, in a cell of 32 formula units, as a (001) film at +2% strain: the element X changes", "Fluorite oxides with 2 Nd on cation sites and 1 anion vacancy, in a cell of 32 formula units, as a (001) film at +2% strain: the host changes", "HfO2 with 2 Nd on cation sites and 1 anion vacancy, in a cell of 32 formula units, as a (001) film: the strain changes"], "method": "Plane-wave PAW DFT in our DFT code, with static nuclei, in a neutral periodic cell of 32 formula units, Hf30Nd2O63. Structures were searched with the learned potential PET-MAD, which also proposed the steps, and relaxed on r²SCAN+rVV10's forces at the k-point (¼, ¼, ¼). Values in r²SCAN, PBEsol and LDA are each relaxed again in that functional, on its own lattice, and HSE06's are single points on the r²SCAN+rVV10 structures. Energies, gaps and charges are taken on four k-points that include Γ, after a search for lower electronic states, which also tries spin in the main method, and in the others if the gap is narrow. A gap is between the last filled and the first empty level there, a defect's included. The smooth cutoff is centred at 570 eV, or 510 eV in HSE06. The film is a bulk cell with no surfaces, whose plane is held at this strain from the same composition's stress-free polar phase (positive is tensile). It can stretch and shear out of that plane. The polar phase's long axis is a, its polar and spacer layers alternate along b, and its polar axis is c. Space groups are those of the pure oxides. The starting state was tested for a plateau by relaxing its atoms further, towards 0.001 eV/Å, and then its cell if they moved, and any fall of over 0.5 meV per formula unit was kept. The reversed states and any minimum on a route weren't tested so. The cations are in one fixed quasi-random arrangement. The 4f shell of Nd is held in the core. Coordinations are Hoppe's effective ones, with their weighted bond lengths. The dopants' and vacancies' sites aren't searched again in the reversed state, so it can differ in energy. Uniform reversal is a climbing elastic band on which the rows of anions along c are held in step, as is the ions' net shift along a and b. The atoms are otherwise free. A barrier is its top over the starting state. That top wasn't tested for a second unstable direction, so a lower way may lie beside it. The polarisation is half the charge that a reversal moves along c, by Berry phases. Those phases, and the images' and the reversed state's energies, are at (¼, ¼, ¼). The steepest slope is the field along c at which the band's own path would run downhill throughout. Nothing is relaxed in a field, so it only estimates the intrinsic coercive field. Real films switch by nuclei and moving walls, at lower fields. The free path holds no atoms, and its barrier depends on the cell's size. It was searched with PET-MAD, on which its way between the saddles rests. The other methods have only the saddle that is highest in the main one.", "known_errors": ["The checks against measurements give mean differences, for r²SCAN+rVV10 unless another method is named. Our marks were set beforehand. A value's is in brackets, and changes between compositions or stresses have to be within 50% of their size, with 80% going the right way.", "The polarisation by the tetragonal route, against spontaneous ones inferred from Y-doped HfO2 films: 12% off on 3 values (mark 20%). This met our marks.", "That polarisation, against √3 times the remanent one of (111) HfO2 films with Ce, Y or Zr: 2.1 times as large on 5 values (mark 20%); the changes are 46% off; 2 of 2 go the right way. This missed our marks. A remanent value counts only the part of a film that is polar and switches.", "The steepest slope of a uniform reversal's energy against its polarisation, on the route where it's least, against the coercive fields along c of (111) HfO2 films with Ce, Y or Zr: 7.7 times as large on 5 values (mark 50%). This missed our marks. Films switch by nuclei and moving walls.", "Barriers have no measured values. Other dopants weren't checked, nor the effects of vacancies or strain.", "VASP's r²SCAN+rVV10 differs by 4% on 22 barriers (of 74 meV per formula unit on average).", "In undoped crystals, on 24 barriers (of 106 meV per formula unit on average), the differences from the RPA are 5% for r²SCAN+rVV10, 7% for r²SCAN, 5% for PBEsol, 9% for LDA and 12% for HSE06.", "The free path is searched twice, the second time harder, and the lower sound one is kept. ", "Our DFT code warns that the Berry phases' mesh is coarse, but 2×2×4 k-points changed 15 polarisations by 0.3% at most.", "Another quasi-random arrangement of the dopants changed 48 uniform barriers by 11% on average, and 37 meV per formula unit at most."], "starting_state": {"r²SCAN+rVV10": {"a_b_c_A": [5.363, 5.141, 5.025], "angles_deg": [89.7, 90.0, 90.0], "volume_per_cation_site_A3": 34.64, "by_element": {"Nd": {"coordination": 6.5, "bond_A": 2.36, "bader_charge_e": 2.21}, "Hf": {"coordination": 6.5, "bond_A": 2.139, "bader_charge_e": 2.73}, "O": {"coordination": 3.3, "bond_A": 2.145, "bader_charge_e": -1.37}}, "mean_anion_shifts_from_fluorite_A": {"tetragonal_along_a": 0.371, "polar_along_c": 0.253, "antipolar_along_c": 0.264}, "mean_stress_in_the_plane_GPa": 8.0}, "gap_eV": {"r²SCAN+rVV10": 3.84, "HSE06": 4.92}}, "uniform_reversal": {"by the tetragonal structure": {"motion": "The threefold oxygens go back through their fluorite sites, and the same layers end polar.", "barrier_meV_per_formula_unit": {"r²SCAN+rVV10": 58.3, "r²SCAN": 46.9, "PBEsol": 49.8, "LDA": 61.2, "HSE06": 48.6}, "polarisation_uC_per_cm2": {"r²SCAN+rVV10": 41.4, "r²SCAN": 38.2, "PBEsol": 41.8, "LDA": 45.5}, "reversed_state's_energy_meV_per_formula_unit": {"r²SCAN+rVV10": 31.6, "r²SCAN": 30.6, "PBEsol": 27.4, "LDA": 28.4}, "no_field": "In r²SCAN+rVV10, r²SCAN, PBEsol and LDA the band takes another way, or is too irregular for one.", "r²SCAN+rVV10": {"tetragonal_minimum": "a distorted one, in which only 8% of the Hf and Zr that could have eight bonds keep them", "note": "A structure on the way lies below both polar states, so they're only metastable against it.", "anions'_mean_travel_against_the_cations_A": 0.49, "effective_charge_of_an_anion_over_that_travel_e": -1.86, "images": {"charge_switched_uC_per_cm2": [0.0, 3.1, 6.9, 10.7, 15.4, 20.2, 24.6, 29.0, 40.4, 38.2, 38.9, 39.6, 41.0, 41.3, 41.8, 42.7, 45.4, 48.5, 50.0, 49.3, 46.5, 55.2, 63.6, 71.6, 77.7, 82.9], "energy_meV_per_formula_unit": [0.0, 4.4, 11.3, 15.5, 19.4, 20.8, 17.3, 9.1, -25.3, 7.4, 19.4, 29.0, 34.6, 33.8, 29.7, 27.0, 34.8, 50.1, 58.0, 48.6, 26.9, 34.3, 43.6, 44.8, 38.4, 31.6], "largest_force_left_eV_per_A": 0.06}}, "top": {"r²SCAN+rVV10": {"a_b_c_A": [5.363, 5.141, 5.074], "angles_deg": [90.9, 94.2, 90.0], "volume_per_cation_site_A3": 34.88, "by_element": {"Nd": {"coordination": 6.7, "bond_A": 2.351, "bader_charge_e": 2.21}, "Hf": {"coordination": 5.9, "bond_A": 2.11, "bader_charge_e": 2.72}, "O": {"coordination": 3.0, "bond_A": 2.119, "bader_charge_e": -1.37}}, "mean_anion_shifts_from_fluorite_A": {"tetragonal_along_a": 0.353, "polar_along_c": -0.042, "antipolar_along_c": -0.077}, "mean_stress_in_the_plane_GPa": 3.8}, "gap_eV": {"r²SCAN+rVV10": 4.2, "HSE06": 5.28}}}, "with the layers changing roles": {"motion": "The spacer layers turn polar as the polar ones turn into spacers. Halfway is the Pbcn structure, or the tetragonal one where the antipolar shift vanishes.", "no_band_to_a_reversed_state": "In r²SCAN+rVV10 the reversed state distorted past our own limits for counting it as that phase, or changed its variant. It ended 0.35 Å rms from the pure polar phase, with 7 atoms over 0.7 Å from its sites, and 44% of the way to the monoclinic phase."}, "across the cation planes": {"motion": "The threefold oxygens go on through a plane of cations, by the Pbcm structure. That moves charge the opposite way to the other two routes.", "barrier_meV_per_formula_unit": {"r²SCAN+rVV10": 161.8, "r²SCAN": 179.7, "PBEsol": 161.4, "LDA": 151.3, "HSE06": 194.4}, "polarisation_uC_per_cm2": {"r²SCAN+rVV10": 69.4, "r²SCAN": 72.2, "PBEsol": 69.4, "LDA": 67.5}, "steepest_slope_as_a_field_there_and_back_MV_per_cm": {"r²SCAN+rVV10": [17.1, 16.7], "r²SCAN": [18.0, 17.9], "PBEsol": [17.1, 17.0], "LDA": [17.2, 16.7]}, "reversed_state's_energy_meV_per_formula_unit": {"r²SCAN+rVV10": 6.2, "r²SCAN": 6.6, "PBEsol": 5.5, "LDA": 5.1}, "r²SCAN+rVV10": {"anions'_mean_travel_against_the_cations_A": 0.728, "effective_charge_of_an_anion_over_that_travel_e": -2.09, "images": {"charge_switched_uC_per_cm2": [0.0, 8.3, 18.6, 32.6, 50.0, 69.5, 88.7, 106.1, 120.2, 130.8, 138.7], "energy_meV_per_formula_unit": [0.0, 10.9, 46.9, 94.3, 141.7, 161.7, 143.2, 98.1, 48.7, 15.7, 6.2], "largest_force_left_eV_per_A": 0.03}}, "top": {"r²SCAN+rVV10": {"a_b_c_A": [5.363, 5.141, 4.878], "angles_deg": [90.9, 89.9, 90.0], "volume_per_cation_site_A3": 33.62, "by_element": {"Nd": {"coordination": 6.8, "bond_A": 2.392, "bader_charge_e": 2.2}, "Hf": {"coordination": 6.3, "bond_A": 2.141, "bader_charge_e": 2.72}, "O": {"coordination": 3.1, "bond_A": 2.139, "bader_charge_e": -1.36}}, "mean_anion_shifts_from_fluorite_A": {"tetragonal_along_a": 0.354, "polar_along_c": 0.6, "antipolar_along_c": 0.599}, "mean_stress_in_the_plane_GPa": 9.0}, "gap_eV": {"r²SCAN+rVV10": 3.65, "HSE06": 4.74}}}}, "easiest_uniform_route": {"r²SCAN+rVV10": "by the tetragonal structure", "r²SCAN": "by the tetragonal structure", "PBEsol": "by the tetragonal structure", "LDA": "by the tetragonal structure", "HSE06": "by the tetragonal structure"}, "lowest_free_path_found": {"search": "PET-MAD relaxed 8 paths, towards 2 reversed states. The one that was kept, by its r²SCAN+rVV10 top, began as the route across the cation planes, taken by single rows of oxygen. It has 10 high summits in PET-MAD, of which r²SCAN+rVV10 refined 2.", "barrier_meV_per_formula_unit": {"r²SCAN+rVV10": 36.9, "r²SCAN": 35.8, "PBEsol": 32.9, "LDA": 33.9, "HSE06": 36.3}, "PET-MAD": {"deepest_well_on_the_way_under_both_polar_states_meV_per_formula_unit": 30}, "r²SCAN+rVV10": {"barrier_eV_per_cell": 1.18, "barrier_over_the_lowest_uniform_one": 0.63, "rows_of_oxygen_at_the_top": {"under a fifth of the way": 0, "on their way": 3, "over four fifths of the way": 5}}, "top": {"r²SCAN+rVV10": {"a_b_c_A": [5.363, 5.141, 5.049], "angles_deg": [93.2, 90.7, 90.0], "volume_per_cation_site_A3": 34.75, "by_element": {"Nd": {"coordination": 6.4, "bond_A": 2.364, "bader_charge_e": 2.21}, "Hf": {"coordination": 6.5, "bond_A": 2.137, "bader_charge_e": 2.73}, "O": {"coordination": 3.3, "bond_A": 2.142, "bader_charge_e": -1.37}}, "mean_anion_shifts_from_fluorite_A": {"tetragonal_along_a": 0.248, "polar_along_c": 0.868, "antipolar_along_c": 0.84}, "mean_stress_in_the_plane_GPa": 7.9}, "gap_eV": {"r²SCAN+rVV10": 4.83, "HSE06": 5.96}}}, "changes": {"from": "HfO2 with Nd on 6.25% of the cation sites and compensating vacancies on 1.56% of the O sites, as a (001) film at 0% biaxial strain", "the barrier to uniform reversal by the tetragonal structure, in meV per formula unit": {"r²SCAN+rVV10": -10.4, "r²SCAN": -17.5, "PBEsol": -12.9, "LDA": -3.6, "HSE06": -12.0, "methods_agree_on_the_sign": "yes"}, "the barrier to uniform reversal across the cation planes, in meV per formula unit": {"r²SCAN+rVV10": 5.0, "r²SCAN": 11.2, "PBEsol": 4.5, "LDA": -3.3, "HSE06": 11.6, "methods_agree_on_the_sign": "no"}, "the barrier on the lowest free path found, in meV per formula unit": {"r²SCAN+rVV10": -1.8, "r²SCAN": 2.4, "PBEsol": 2.8, "LDA": -3.0, "HSE06": 3.5, "methods_agree_on_the_sign": "no"}, "the polarisation that reverses by the tetragonal structure, in μC/cm²": {"r²SCAN+rVV10": -7.0, "r²SCAN": -8.3, "PBEsol": -6.8, "LDA": -5.3, "methods_agree_on_the_sign": "yes"}, "the polarisation that reverses across the cation planes, in μC/cm²": {"r²SCAN+rVV10": 2.8, "r²SCAN": 4.1, "PBEsol": 2.6, "LDA": 1.1, "methods_agree_on_the_sign": "yes"}}, "r²SCAN+rVV10_structure_at_the_top_by_the_tetragonal_structure": {"cell_A": [[10.727, 0.0, 0.0], [0.0, 10.283, 0.0], [-0.747, -0.167, 10.119]], "fractional_positions": {"Nd": "0.9866 0.9970 0.0199; 0.2581 0.4922 0.2732", "Hf": "0.9877 0.0017 0.5176; 0.0168 0.2443 0.2689; 0.0127 0.2642 0.7516; 0.9879 0.5082 0.0140; 0.9931 0.5002 0.5082; 0.0120 0.7414 0.2739; 0.0165 0.7521 0.7566; 0.2417 0.9871 0.2846; 0.2524 0.9924 0.7683; 0.2169 0.2357 0.0134; 0.2526 0.2420 0.5326; 0.2568 0.5055 0.7795; 0.2378 0.7521 0.0336; 0.2602 0.7354 0.5281; 0.4733 0.0379 0.0338; 0.4918 0.0129 0.5290; 0.5227 0.2614 0.2803; 0.4945 0.2747 0.7812; 0.5022 0.5407 0.0178; 0.5059 0.5156 0.5272; 0.5194 0.7671 0.2705; 0.5025 0.7776 0.7725; 0.7484 0.9943 0.2574; 0.7580 0.9765 0.7528; 0.7421 0.2354 0.0137; 0.7432 0.2252 0.5271; 0.7470 0.4938 0.2594; 0.7560 0.4722 0.7613; 0.7546 0.7395 0.9988; 0.7506 0.7282 0.5147", "O": "0.1481 0.1221 0.1586; 0.0932 0.1050 0.3976; 0.1539 0.1332 0.6545; 0.0861 0.1414 0.8956; 0.0918 0.3624 0.1231; 0.1641 0.3408 0.3838; 0.1014 0.3799 0.6249; 0.1586 0.3755 0.8775; 0.1417 0.6201 0.1364; 0.1067 0.6111 0.4015; 0.1629 0.6344 0.6555; 0.0918 0.6238 0.8927; 0.1044 0.8589 0.1542; 0.1684 0.8516 0.3966; 0.1005 0.8849 0.6426; 0.1593 0.8717 0.8886; 0.3875 0.1942 0.1406; 0.3411 0.1149 0.4105; 0.4037 0.1317 0.6575; 0.3276 0.1306 0.8996; 0.4232 0.3730 0.3998; 0.3481 0.3790 0.6555; 0.4047 0.3979 0.9100; 0.3994 0.6471 0.1447; 0.3650 0.6287 0.4130; 0.4136 0.6277 0.6573; 0.3440 0.6448 0.9001; 0.3329 0.9124 0.1288; 0.4174 0.8829 0.3835; 0.3521 0.8799 0.6402; 0.4136 0.9050 0.8851; 0.6406 0.1445 0.1545; 0.5933 0.1174 0.4025; 0.6493 0.1085 0.6479; 0.5731 0.1459 0.9116; 0.5675 0.4103 0.1586; 0.6787 0.3572 0.3841; 0.5985 0.3633 0.6394; 0.6529 0.3760 0.8885; 0.6548 0.6446 0.1417; 0.6034 0.6177 0.3924; 0.6655 0.6058 0.6387; 0.5950 0.6405 0.8914; 0.5779 0.9046 0.1447; 0.6772 0.8542 0.3720; 0.5979 0.8606 0.6225; 0.6584 0.8711 0.8730; 0.8828 0.1458 0.1524; 0.8402 0.1157 0.4046; 0.9009 0.1234 0.6509; 0.8181 0.1082 0.8934; 0.8234 0.4004 0.1111; 0.9187 0.3864 0.3605; 0.8539 0.3713 0.6238; 0.9082 0.3666 0.8767; 0.9041 0.6431 0.1294; 0.8527 0.6260 0.3822; 0.9107 0.6288 0.6310; 0.8401 0.6019 0.8891; 0.8231 0.8865 0.1193; 0.9220 0.8857 0.3631; 0.8506 0.8765 0.6116; 0.8959 0.8489 0.8659"}}, "run_times": ["tighter r²SCAN+rVV10 relaxations of the phases in our DFT code, 5 runs (95 atoms): 61 to 137 s each on 8 vCPUs (AMD EPYC 9755, Intel Xeon).", "one route's r²SCAN+rVV10 relaxations and elastic bands in our DFT code, with starts and steps from PET-MAD, 4 runs (95 atoms): 442 to 3,638 s each on 8 vCPUs (AMD EPYC 9755).", "a search for paths with PET-MAD, and its r²SCAN+rVV10 saddles in our DFT code, 2 runs (95 atoms): 1,807 to 2,415 s each on 16 vCPUs (AMD EPYC 9755, Intel Xeon 6975P-C).", "r²SCAN+rVV10 single points in our DFT code, with a search for lower electronic states and Bader charges (95 atoms): 2,559 s on 8 vCPUs (AMD EPYC 9755).", "the phases, bands and saddle relaxed again in r²SCAN, in our DFT code, with steps from PET-MAD (95 atoms): 1,705 s on 8 vCPUs (AMD EPYC).", "tighter r²SCAN relaxations of the phases in our DFT code (95 atoms): 352 s on 8 vCPUs (AMD EPYC 9755).", "r²SCAN single points in our DFT code, with a search for lower electronic states (95 atoms): 1,050 s on 8 vCPUs (AMD EPYC 9755).", "the phases, bands and saddle relaxed again in PBEsol, in our DFT code, with steps from PET-MAD (95 atoms): 1,925 s on 8 vCPUs (AMD EPYC 9755).", "tighter PBEsol relaxations of the phases in our DFT code (95 atoms): 231 s on 8 vCPUs (AMD EPYC 9755).", "PBEsol single points in our DFT code, with a search for lower electronic states (95 atoms): 532 s on 8 vCPUs (AMD EPYC 9755).", "the phases, bands and saddle relaxed again in LDA, in our DFT code, with steps from PET-MAD (95 atoms): 2,165 s on 8 vCPUs (AMD EPYC 9755).", "tighter LDA relaxations of the phases in our DFT code (95 atoms): 212 s on 8 vCPUs (AMD EPYC 9755).", "LDA single points in our DFT code, with a search for lower electronic states (95 atoms): 571 s on 8 vCPUs (AMD EPYC 9755).", "HSE06 single points in our DFT code, with a search for lower electronic states (95 atoms): 69 s on one H100.", "r²SCAN+rVV10 single points in our DFT code, with a search for lower electronic states and Berry phases (95 atoms): 3,282 s on 8 vCPUs (AMD EPYC 9755).", "r²SCAN single points in our DFT code, with a search for lower electronic states and Berry phases (95 atoms): 2,917 s on 8 vCPUs (AMD EPYC 9755).", "PBEsol single points in our DFT code, with a search for lower electronic states and Berry phases (95 atoms): 1,865 s on 8 vCPUs (AMD EPYC 9755).", "LDA single points in our DFT code, with a search for lower electronic states and Berry phases (95 atoms): 2,019 s on 8 vCPUs (AMD EPYC 9755)."]}